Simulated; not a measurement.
{"formula": "Zr8Co3Zn", "space_group": "C222", "property": "relaxed structure and formation energy", "method": {"name": "r²SCAN", "program": "dft", "known_error": "On magnetic metals in our tests, it missed measured formation enthalpies by 0.08 eV per atom and volumes by 2% on average. Its competing phases and elements may have used any of our builds. Put on one zero, their energies agreed within 0.13 meV per atom in nine of ten, but about one magnetic run in fifty ended in another state."}, "notes": ["A learned potential took the relaxation's first steps, and DFT finished it. No distortion of lower symmetry was looked for, except any that an order of spins or orbitals brings, so the crystal may be unstable against one.", "The hull is built from a list of measured and predicted phases of these elements, in the same method. Most of those were relaxed by a learned potential and then loosely by DFT, which in a few left the potential's cell as it was.", "In our tests the cohesive energies of 22 transition metals missed by 0.4 eV per atom on average, and a compound carries its elements' errors in proportion.", "The states at the Fermi level are averaged over about 0.1 eV.", "A label such as Zr1 counts that element's sites, in the structure's order.", "The formation energy is relative to ω-Zr (lower in r²SCAN than its usual form), ferromagnetic fcc Co (lower in r²SCAN than its usual form) and hcp Zn.", "Our list of phases has no other structure of this formula, so none was compared.", "r²SCAN puts the magnetic metals Cr, Fe and Co too low in energy beside many of their compounds, so one that has been made can seem unstable, most of all where that element is among its competing phases. In our tests, the formation energies of CoSb, Co₂P, Zr₂Co, HfCo₂, FeGe, FeSi and Cr₃Si lay about 0.1 to 0.2 eV per atom above measured ones, but those of Pt's alloys with Cr or Fe (CrPt₃, FePt, FePt₃ and Fe₃Pt) lay about as far below.", "r²SCAN can give a metal moments that are too large, or that the real one lacks, and can choose the wrong order."], "structure": {"cell": {"a": 5.412, "b": 9.286, "c": 8.991}, "sites": [["Zr", "4k", 0.25, 0.25, 0.5848], ["Zr", "4k", 0.25, 0.25, 0.9191], ["Zr", "8l", 0.2473, 0.4158, 0.2375], ["Co", "2a", 0, 0, 0], ["Co", "2b", 0, 0.5, 0], ["Co", "2c", 0.5, 0, 0.5], ["Zn", "2d", 0, 0, 0.5]], "relaxed_in": "r²SCAN", "before_relaxation": {"source": "a calculated one, made by putting other elements into a structure from the Materials Project or the Crystallography Open Database and relaxing it with the learned potential PET-OMat", "space_group": "C222", "cell": {"a": 5.303, "b": 9.627, "c": 8.845}, "sites": [["Zr", "4k", 0.25, 0.25, 0.5832], ["Zr", "4k", 0.25, 0.25, 0.9176], ["Zr", "8l", 0.2443, 0.4104, 0.2368], ["Co", "2a", 0, 0, 0], ["Co", "2b", 0, 0.5, 0], ["Co", "2c", 0.5, 0, 0.5], ["Zn", "2d", 0, 0, 0.5]]}}, "values": {"formation_energy_eV_per_atom": -0.147, "energy_above_hull_meV_per_atom": 66, "cohesive_energy_eV_per_atom": 5.24, "band_gap_eV": 0.0, "states_at_fermi_level_per_eV_per_atom": 1.11, "unenhanced_sommerfeld_coefficient_mJ_per_K2_per_mol_of_atoms": 2.61, "density_g_per_cm3": 7.14, "volume_Å3_per_atom": 18.83, "magnetic_order": "ferromagnetic", "kind_of_order_is_decided_in_this_method": true, "net_moment_μB_per_formula_unit": 0.64, "dimensions_of_bonding": 3, "is_polar": false, "nearest_neighbours_Å": {"Zr–Co": 2.64, "Co–Zn": 2.71, "Zr–Zn": 2.79}, "neighbours": {"Zr1": "2 Zn at 2.79 Å, 2 Co at 2.79 Å and 11 Zr (3 at 3.01 to 3.11 and 8 at 3.48 to 3.51 Å)", "Zr2": "4 Co at 2.78 Å and 11 Zr at 3.01 to 3.43 Å", "Zr3": "3 Co (1 at 2.64, 1 at 2.65 and 1 at 2.82 Å), 1 Zn at 2.84 Å and 11 Zr at 3.08 to 3.51 Å", "Co1 and Co2": "8 Zr at 2.64 to 2.78 Å and 2 Co at 2.71 Å", "Co3": "2 Zn at 2.71 Å and 8 Zr (4 at 2.79 and 4 at 2.82 Å)", "Zn": "2 Co at 2.71 Å and 8 Zr (4 at 2.79 and 4 at 2.84 Å)"}, "lowest_mixture_of_other_formulas": [{"formula": "ZrCo", "space_group": "Pm-3m", "share_of_atoms": 0.5, "formation_energy_eV_per_atom": -0.318, "structure_is_from": "the Materials Project"}, {"formula": "Zr", "share_of_atoms": 0.333}, {"formula": "ZrZn", "space_group": "Pm-3m", "share_of_atoms": 0.167, "formation_energy_eV_per_atom": -0.322, "structure_is_from": "the Materials Project"}], "energy_above_that_mixture_meV_per_atom": 66}, "run_times": {"relaxation_and_ground_state": ["The learned potential PET-OMat, first guess at the structure, which DFT may not use (12 atoms): 19 s on 4 vCPUs (AMD EPYC).", "r²SCAN single point, 3 runs (12 atoms): from 27 s (180 k-points, light settings) to 70 s (180 k-points, spin-polarised, light settings) on 4 vCPUs (AMD EPYC), summing to 2.3 min.", "r²SCAN single point, 13 runs (spin-polarised): from 24 s (12 atoms, 240 k-points, light settings) to 3.7 min (48 atoms, 60 k-points, light settings) on 16 vCPUs (AMD EPYC), summing to 19 min.", "r²SCAN relaxation, 2 runs (spin-polarised): 65 s (12 atoms, 180 k-points, 6 steps) and 3.8 min (24 atoms, 192 k-points, 5 steps) on 16 vCPUs (AMD EPYC).", "r²SCAN single point (12 atoms, 180 k-points, spin-polarised, light settings): 3.0 min on 4 vCPUs (AMD EPYC).", "r²SCAN single point with band energies (12 atoms, 384 k-points, bands at 188 k-points, spin-polarised): 74 s on 16 vCPUs (AMD EPYC).", "Together these used 7.0 vCPU-hours."]}}